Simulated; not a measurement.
{"formula": "Rb2P2S6", "space_group": "Immm", "property": "spin–orbit splittings at the band edges", "method": {"name": "r²SCAN with spin–orbit coupling", "program": "dft", "known_error": "In our tests on 11 semiconductors with no atom heavier than tellurium, r²SCAN's split-off energies were typically 5% under the measured ones (in Carrier and Wei, arXiv:cond-mat/0403409), while its gaps are usually too narrow, and its spin splittings have had only one test against measurement (Sakano et al., arXiv:1205.3005)."}, "notes": ["The bands, and so the gap, were made self-consistent with spin–orbit coupling, with no atom moved.", "The crystal has an inversion, which with time reversal keeps every level twofold, so no band's spins are split.", "Coordinates of k are in the reciprocal axes of the conventional cell.", "The remaining notes are on the crystal's structure and ground state.", "The gap in r²SCAN+rVV10 is typically 20 to 30% too narrow, by our tests."], "values": {"r²SCAN_gap_without_the_coupling_eV": 2.01, "r²SCAN_gap_with_the_coupling_eV": 2.01, "valence_top_at": "near k = (0, 0, 0.33)", "conduction_bottom_at": "zone-boundary point k = (0, 0.5, 0.5)", "valence_spin_splitting_meV": 0, "valence_spin_splitting_coefficient_α_eV_Å": 0, "conduction_spin_splitting_meV": 0, "conduction_spin_splitting_coefficient_α_eV_Å": 0}, "structure": {"cell": {"a": 6.932, "b": 8.335, "c": 9.225}, "sites": [["Rb", "4g", 0, 0.2632, 0], ["P", "4i", 0, 0, 0.34], ["S", "4h", 0, 0.1876, 0.5], ["S", "8m", 0.2445, 0, 0.2304]], "relaxed_in": "r²SCAN+rVV10", "starting_structure": "a calculated one from the Materials Project"}, "ground_state": {"method": "r²SCAN+rVV10", "program": "dft", "energy_above_hull_meV_per_atom": 0, "magnetic_order": "none"}, "notes_on_the_results": {"notes": ["Without the coupling, neither edge is a threefold level that lies clear of the other bands, so no split-off energy is given."]}, "run_times": {"this_property": ["r²SCAN single point, 2 runs (10 atoms): 4 s (45 k-points) and 7 s (144 k-points) on 4 vCPUs (AMD EPYC).", "r²SCAN single point with band energies, 2 runs (10 atoms, 45 k-points): 7 s (bands at 53 k-points) and 7 s (bands at 16 k-points) on 4 vCPUs (AMD EPYC).", "r²SCAN+SOC single point with band energies (10 atoms, 45 k-points, with a search for the band edges over many further k-points): 11 s on 16 vCPUs (AMD EPYC).", "Together these used 4.6 vCPU-minutes."]}}